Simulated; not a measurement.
{"formula": "BaBiPuO6", "space_group": "P-31c", "property": "relaxed structure and formation energy", "method": {"name": "r²SCAN", "program": "dft", "known_error": "On compounds of Pa to Cm in our tests, with or without rVV10, it missed over 50 measured formation enthalpies by 0.07 to 0.08 eV per atom and 147 volumes by 2.2% on average."}, "notes": ["A learned potential took the relaxation's first steps, and DFT finished it. No distortion of lower symmetry was looked for, except any that an order of spins or orbitals brings, so the crystal may be unstable against one.", "The values with spin–orbit coupling rest on a further run, with no atom moved and the spins started along c. All the others leave it out. With Pa to Cm we haven't tested the coupling's effect on the formation energy against measurement, and it can differ much between functionals and between programs.", "The hull is built from a list of measured and predicted phases of these elements, in the same method. Most of those were relaxed by a learned potential and then loosely by DFT, which in a few left the potential's cell as it was.", "In our tests the cohesive energies of Th to Cm missed by up to 1 eV per atom.", "Without spin–orbit coupling, which lowers free atoms of Tl, Pb, Bi and Po, the cohesive energy is too high.", "The density takes Pu's mass number as 244.", "Our list of phases has no other structure of this formula, so none was compared.", "A partly filled 5f shell has several states in r²SCAN, and a calculation can end in one that is up to 0.1 eV per atom above the lowest, with another gap and another ranking of the magnetic orders.", "The moments on plutonium are the spins alone, without the orbital moment, which opposes the spin and is usually as large or larger. The real moments on plutonium, and their order, may be quite different, or they may vanish.", "Plutonium has no stable isotope, so this crystal is radioactive.", "Its gap is called direct or indirect in the zone of the magnetic cell, which is twice as large as the crystal's primitive cell and folds its bands. r²SCAN puts the filled 5f levels of plutonium too high and the empty ones too low, so the real gap may be much wider than r²SCAN's, as it was by 1.5 to 2 eV in our tests of three dioxides.", "With spin–orbit coupling a gap in r²SCAN is usually too narrow, so it needn't be nearer the real one than the gap without.", "r²SCAN can choose the wrong magnetic order, or give one to a crystal that really has none."], "caution": "Some of these results are doubtful; see the notes after them.", "structure": {"cell": {"a": 5.898, "c": 10.843}, "sites": [["Ba", "2b", 0, 0, 0], ["Bi", "2c", "1/3", "2/3", 0.25], ["Pu", "2d", "2/3", "1/3", 0.25], ["O", "12i", 0.0413, 0.3916, 0.6473]], "relaxed_in": "r²SCAN", "before_relaxation": {"source": "a calculated one from the Alexandria database", "space_group": "P-31c", "cell": {"a": 5.933, "c": 11.079}, "sites": [["Ba", "2b", 0, 0, 0], ["Bi", "2c", "1/3", "2/3", 0.25], ["Pu", "2d", "2/3", "1/3", 0.25], ["O", "12i", 0.0412, 0.3913, 0.6481]]}}, "values": {"formation_energy_eV_per_atom": -2.297, "energy_above_hull_meV_per_atom": 86, "cohesive_energy_eV_per_atom": 5.03, "band_gap_eV": 2.02, "gap_is_direct": true, "least_direct_gap_eV": 2.02, "density_g_per_cm3": 6.98, "volume_Å3_per_atom": 18.15, "magnetic_order": "antiferromagnetic", "kind_of_order_is_decided_in_this_method": false, "net_moment_μB_per_formula_unit": 0.0, "formation_energy_with_spin_orbit_eV_per_atom": -2.309, "band_gap_with_spin_orbit_eV": 1.6, "dimensions_of_bonding": 3, "is_polar": false, "nearest_neighbours_Å": {"Pu–O": 2.01, "Bi–O": 2.34, "Ba–O": 2.72}, "neighbours": {"Ba": "6 O at 2.72 Å [BaO₆ octahedron]", "Bi": "6 O at 2.34 Å [BiO₆ octahedron, angles 70 to 99°]", "Pu": "6 O at 2.01 Å [PuO₆ octahedron, angles 84 to 92°]", "O": "1 Pu at 2.01 Å, 1 Bi at 2.34 Å and 1 Ba at 2.72 Å"}, "shortest_distances_of_other_pairs_Å": {"Bi–Pu": 3.41}, "lowest_mixture_of_other_formulas": [{"formula": "BaPuO4", "space_group": "Pbcm", "share_of_atoms": 0.667, "formation_energy_eV_per_atom": -3.025, "structure_is_by_analogy": true}, {"formula": "BiO2", "space_group": "C2/c", "share_of_atoms": 0.333, "formation_energy_eV_per_atom": -1.1, "structure_is_from": "the Materials Project"}], "energy_above_that_mixture_meV_per_atom": 86}, "notes_on_the_results": {"notes": ["The lowest orders that were compared lie within 1 meV per magnetic atom of each other, so in this method the crystal would order only below about 10 K, if at all, unless other pairs of spins couple more strongly.", "Through its 6 O, Ba shares corners with 6 Bi and 6 Pu. Through its 6 O, Bi shares edges with 3 Pu, and corners with 6 Ba. Through its 6 O, Pu shares edges with 3 Bi, and corners with 6 Ba.", "The formation energy is relative to bcc Ba, rhombohedral Bi, distorted δ-Pu (not its usual form, antiferromagnetic in r²SCAN, unlike the real metal) and O₂ molecules.", "The magnetic order is undecided, since the lowest states are too close to rank with confidence.", "Its band edges weren't searched for again with spin–orbit coupling, so its gap with that may be too wide."]}, "run_times": {"relaxation_and_ground_state": ["The learned potential PET-OMat, first guess at the structure, which DFT may not use (18 atoms): 12 s on 4 vCPUs (AMD EPYC).", "r²SCAN single point, 4 runs (18 atoms): from 16 s (32 k-points, light settings) to 51 s (32 k-points, spin-polarised, light settings) on 4 vCPUs (Intel Xeon), summing to 2.6 min.", "r²SCAN single point, 13 runs (spin-polarised): from 7 s (36 atoms, 16 k-points, light settings) to 4.5 min (36 atoms, 96 k-points) on 16 vCPUs, summing to 13 min.", "r²SCAN relaxation (18 atoms, 48 k-points, spin-polarised, 6 steps): 53 s on 16 vCPUs (Intel Xeon).", "r²SCAN single point with band energies, 4 runs (36 atoms, spin-polarised): from 58 s (8 k-points, bands at 13 k-points) to 4.9 min (96 k-points, bands at 10 k-points) on 16 vCPUs (Intel Xeon), summing to 15 min.", "r²SCAN+SOC single point with band energies (36 atoms, 8 k-points, bands at 13 k-points): 13 min on 16 vCPUs (Intel Xeon).", "Together these used 11 vCPU-hours."]}}